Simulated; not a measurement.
{"formula": "BaTe4O9", "space_group": "C2/c", "property": "point defect", "of": {"defect": "La on Ba's site"}, "method": {"name": "HSE06 supercell at one k-point, with the atoms held where r²SCAN left them after a search in PBEsol, and corrected for its size", "program": "VASP 6.6.1, with our DFT code for the band gap and the permittivities, and pydefect 0.10.1 for the correction"}, "notes": ["Charges from +1 to −1 were calculated, in a supercell of 112 atoms whose images lie 9.1 Å apart. There, at one mean-value k-point, away from Γ, VASP relaxed eleven defect structures with PBEsol, and then, with r²SCAN, the best at each charge that the defect held. A relaxation stops, often at its first step in the second functional, once it is predicted to gain under 4 meV more in the first or 8 meV in the second, and that gain is counted. One that runs out of steps may have up to 50 meV left. The size correction (after Kumagai and Oba) uses a static permittivity of 10 to 32 by axis.", "Where La has a partly filled d or f shell, its levels are less sure, since its structures and spins come from semilocal functionals, and a hybrid too can misplace such a shell.", "This La has its usual valence at a charge of +1, so at −1 the last electrons may be trapped on the host's atoms beside it. Only the nearest neighbours are listed, so longer bonds may be left out.", "The remaining notes are on the crystal's structure and ground state.", "The gap in r²SCAN is typically 20 to 30% too narrow, by our tests."], "caution": "Some of these results are doubtful; see the notes after them.", "values": {"host_band_gap_eV": 4.3, "stable_charges": [1, -1], "transition_levels": [{"charges": "+1/-1", "above_valence_band_eV": 3.2, "below_conduction_band_eV": 1.1}]}, "structure": {"cell": {"a": 19.693, "b": 4.55, "c": 23.294, "beta": 113.13}, "sites": [["Ba", "8f", 0.2089, 0.2174, 0.1596], ["Te", "8f", 0.0398, 0.323, 0.6528], ["Te", "8f", 0.0831, 0.348, 0.5086], ["Te", "8f", 0.1129, 0.1727, 0.2813], ["Te", "8f", 0.197, 0.0159, 0.4498], ["O", "8f", 0.0064, 0.4975, 0.0566], ["O", "8f", 0.0602, 0.2833, 0.1822], ["O", "8f", 0.0906, 0.2145, 0.746], ["O", "8f", 0.1128, 0.2611, 0.4349], ["O", "8f", 0.1261, 0.2633, 0.6412], ["O", "8f", 0.1361, 0.311, 0.0321], ["O", "8f", 0.1672, 0.0651, 0.8607], ["O", "8f", 0.203, 0.2355, 0.2763], ["O", "8f", 0.2383, 0.1782, 0.551]], "relaxed_in": "r²SCAN", "starting_structure": "a measured one from the Crystallography Open Database"}, "ground_state": {"method": "r²SCAN", "program": "our DFT code", "energy_above_hull_meV_per_atom": 0, "magnetic_order": "none"}, "notes_on_the_results": {"notes": ["VASP then ran HSE06 on three of the defect's structures and on the perfect cell, with the atoms held. Those are the states that were stable in r²SCAN or might become so, with any other spin that lay lowest in PBEsol but that neither of the two could hold, and the hybrid hasn't tested any other charge. The valence-band top is the perfect cell's highest level, moved by r²SCAN's step from its k-point to the true top, and the gap of 4.3 eV is HSE06's by our DFT code. These values leave out spin–orbit coupling, which narrows the ground state's gap by 0.07 eV.", "As the Fermi level rises through the gap, the defect's charge goes from +1 to −1. (+1/−1) lies 3.20 eV above the valence-band top and 1.10 eV below the conduction-band bottom. It takes more than one electron at once (negative U), and there the charge 0 lies 0.44 eV higher.", "Counting from the valence-band top, the study from r²SCAN's energies, in the same gap, has (+1/−1) at 3.13 eV.", "At a charge of +1, it has 8 O at 2.47 to 3.20 Å, where Ba had 8 O at 2.66 to 3.19 Å. At a charge of −1, it has 8 O at 2.40 to 3.00 Å, where Ba had 8 O at 2.66 to 3.19 Å, and lies 0.3 Å off the site, and one Te atom has moved 0.8 Å off its site.", "HSE06 often makes so wide a gap too narrow, by a few tenths of an eV or, in the widest, by over 2 eV, so levels may lie further from one edge or both than is given, and one just inside the true gap may be missed."], "on_the_method": {"known_error": "Twenty donors' levels were 0.13 eV from measured ones on average, but the eight deeper than 0.1 eV were 0.3 off and the worst 1.2."}}, "run_times": {"this_property": ["Our DFT code, HSE06 single point with band energies (56 atoms, 12 k-points, bands at 3 k-points): 13 min on 32 vCPUs (AMD EPYC).", "Our DFT code, r²SCAN single point with band energies (56 atoms, 40 k-points, bands at 4 k-points): 27 s on 16 vCPUs (AMD EPYC).", "Our DFT code, r²SCAN DFPT Γ-point phonons, permittivity and Born charges with their ground state (56 atoms, 12 k-points, further k-points of its own for the field's response): 5.2 min on 16 vCPUs (AMD EPYC).", "pydefect, finite-size charge corrections, 12 runs: 2 to 4 s each on 4 vCPUs, summing to 28 s.", "Its runs, timed or not, include those on the perfect crystal, and the semilocal search for the defect's structures."]}}